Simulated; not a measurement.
{"formula": "MgHgTe2", "space_group": "I-42d", "property": "point defect", "of": {"defect": "Mn on Mg's site"}, "method": {"name": "r²SCAN+rVV10 supercell at one k-point, searched from several starting structures in PBEsol, corrected for its size, and set against HSE06's band edges", "program": "VASP 6.6.1, with our DFT code for the band edges and the permittivity, and pydefect 0.10.1 for the correction", "known_error": "Twenty-nine levels of Ti to Cu, nearly all in tetrahedral semiconductors, were 0.2 eV from measured ones on average, but both in gaps of over 3.5 eV were 0.8 too high; formation energies were 0.5 eV off for Schottky and Frenkel pairs, nearly all in halides, and a like calculation of neutral oxygen vacancies was 0.8 eV off."}, "notes": ["Charges from +3 to −3 were calculated, in a supercell of 48 atoms whose images lie 12.1 Å apart. There, at one mean-value k-point, away from Γ, VASP relaxed 32 defect structures with PBEsol, and then, with r²SCAN+rVV10, the best at each charge that the defect held. A relaxation stops, often at its first step in the second functional, once it is predicted to gain under 4 meV more in the first or 8 meV in the second, and that gain is counted. One that runs out of steps may have up to 50 meV left. The size correction (after Kumagai and Oba) uses a static permittivity of 12.3 to 13.8 by axis.", "Where Mn has a partly filled d or f shell, its levels are less sure, since r²SCAN misplaces such a shell.", "The remaining notes are on the crystal's structure and ground state.", "The gap in r²SCAN+rVV10 is typically 20 to 30% too narrow, by our tests.", "With spin–orbit coupling a gap in r²SCAN+rVV10 is usually too narrow, so it needn't be nearer the real one than the gap without."], "caution": "Some of these results are doubtful; see the notes after them.", "structure": {"cell": {"a": 6.464, "c": 13.029}, "sites": [["Mg", "4a", 0, 0, 0], ["Hg", "4b", 0, 0, 0.5], ["Te", "8d", 0.2431, 0.25, 0.125]], "relaxed_in": "r²SCAN+rVV10", "starting_structure": "a calculated one from the Alexandria database"}, "values": {"host_band_gap_eV": 1.63, "stable_charges": [1, 0], "transition_levels": [{"charges": "+1/0", "above_valence_band_eV": 0.04, "below_conduction_band_eV": 1.59}], "formation_energy_with_fermi_level_at_valence_band_top_eV": {"+2": 0.43, "+1": 0.0, "0": 0.04, "-1": 2.21}, "formation_energy_with_fermi_level_in_mid_gap_eV": 0.04, "growth_for_these_energies": {"favours_the_defect": "most", "chemical_potentials_from_elements_at_0_K_eV": {"Mn": -0.81, "Mg": -1.74}, "in_equilibrium_with": ["the phases into which the crystal would decompose, in its place", "solid MgTe from the Materials Project", "solid MnTe from our own calculations"]}, "unpaired_electrons": {"+1": 4, "0": 5}}, "ground_state": {"method": "r²SCAN+rVV10", "program": "our DFT code", "energy_above_hull_meV_per_atom": 15, "magnetic_order": "none"}, "notes_on_the_results": {"notes": ["Aligned by the mean electrostatic potential, HSE06's valence-band top lies 0.24 eV below r²SCAN+rVV10's, and its conduction-band bottom 0.14 eV above r²SCAN+rVV10's, whose gap is 1.25 eV with the supercell's settings. These values leave out spin–orbit coupling, which narrows the ground state's gap by 0.24 eV. Unless it is said below, a deep level stays put while those edges move, so its depth changes by that edge's shift.", "At a charge of +1, with four unpaired electrons and 90% of the atoms' spin on one Mn, it has 4 Te at 2.70 Å, where Mg had 4 Te at 2.78 Å. At a charge of 0, with five unpaired electrons and 97% of the atoms' spin on one Mn, it has 4 Te at 2.73 Å, where Mg had 4 Te at 2.78 Å.", "These energies put the crystal 15 meV per atom above its competing phases of other formulas, which is within the functional's error, so it is taken as level with them, which narrows the chemical potentials' range or fixes them.", "With the Fermi level at the valence-band top, the formation energy is 4.95 eV at a charge of −2 and 7.71 eV at −3. By these runs those charges are never stable, and in a larger cell the defect may not keep them.", "Elemental Mn is taken as antiferromagnetic, body-centred cubic δ-Mn. That came out below α-Mn, the real form at room temperature, in the collinear magnetic orders that we calculated.", "At a charge of +2, where it isn't stable, the last carriers may be the band's own, which only so small a cell holds near the defect. The level (+1/0) lies inside r²SCAN's own valence band, and would leave the gap if it moved with that edge to HSE06's. The level (+1/0) lies so near the valence-band top that the charge +1 may not be stable. Only the nearest neighbours are listed, so longer bonds may be left out.", "Another form of this crystal is 3 meV per atom lower, so this one may be unstable to a distortion that this supercell can't hold."]}, "run_times": {"this_property": ["Our DFT code, r²SCAN single point, 2 runs (8 atoms): 9 s (32 k-points) and 13 s (147 k-points) on 4 vCPUs (AMD EPYC).", "Our DFT code, r²SCAN single point with band energies, 3 runs (8 atoms): from 9 s (32 k-points, bands at 3 k-points) to 14 s (75 k-points, bands at 4 k-points) on 4 vCPUs (AMD EPYC), summing to 36 s.", "Our DFT code, HSE06 single point (8 atoms, 75 k-points): 50 s on 16 vCPUs (AMD EPYC).", "Our DFT code, r²SCAN DFPT Γ-point phonons, permittivity and Born charges with their ground state (8 atoms, 75 k-points, further k-points of its own for the field's response): 32 s on 16 vCPUs (AMD EPYC).", "pydefect, finite-size charge corrections, 34 runs: 2 to 4 s each on 4 vCPUs (AMD EPYC), summing to 84 s.", "Its runs, timed or not, include those on the perfect crystal, and any on an element, but not those behind its hull of competing phases."]}}